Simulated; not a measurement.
{"material": "amorphous SiO₂/largely crystalline HfO₂ with an oxide layer of Ba, at 10.9×10¹⁴ cations/cm²", "family": "thinner and thicker dipole layers between amorphous silica and largely crystalline hafnia", "design": {"dopant": "Ba", "codopant": null, "share": 50, "cations": 12}, "added_cations_1e14_per_cm2": {"Ba": 10.88}, "method": "Learned potentials made this structure. NEP89 quenched the two films, and PET-MAD relaxed them, and then, with every mass set to 25 u, melted the middle of the stack at 5000 K, held it at 3200 K for 4.5 ps, cooled it to 1400 K in 9 ps and then to 100 K, and relaxed it. r²SCAN at 500 eV (PAW, Γ point, dipole correction) then relaxed it for up to 12 steps, towards 0.12 eV/Å. Atoms tagged 0 stayed where the potentials put them, and those tagged 2 moved as one body. The undoped stacks' and crystalline oxides' values were calculated beforehand in the DFT code, with the same PAW files. A threshold shift is the vacuum step of a blank, which is the same stack with a layer of HfO₂, less this stack's. The blank's layer has as many cations as this one. What HSE06 adds to the blank is taken from a blank with eight. No cell was tested for whether bonds still join the silica to the hafnia.", "check_against_measurements": "At this dose the method failed its check. With La, Al and Y, mean shifts from the blank were 0.37 V off, where predicting no shift gives 0.29, though the three came out in the measured order. From the stack with no layer, which wasn't the check's zero, they were 0.20 V off. The measured values were interpolated or scaled from other doses, and the other elements and quantities are unchecked at this one. No measured shift was compared for Ba.", "limits": "There is no silicon channel, gate metal or fixed charge, and the layer was put at the interface by hand. The potentials have no explicit long-range electrostatics. PET-MAD's energies favour large dipoles more than r²SCAN's do, so it probably exaggerates differences between layers. The slab's free faces can set its gap. The melt's height is fixed by an assumed volume for each oxide, which the added thickness mostly repeats.", "note": "This is one small glass. Its step scatters from glass to glass by 0.6 to 1.2 V, depending on the layer, so only the mean of many is a prediction. A state's shares are as the DFT code divides it among the atoms, and another division would give other shares.", "zero_of_the_shifts": "The blank only adds HfO₂ to HfO₂, which should shift nothing, yet its vacuum step lies 0.41 ± 0.05 V from that of the stack with no layer, for an unknown cause. So the zero of these shifts is unsure by about that much, and those from the blank were mostly more negative than the measured ones.", "threshold_shift_of_all_cells_V": {"mean": -1.905, "standard_error": 0.092, "cells": 128, "mean_from_the_stack_with_no_layer": -1.495}, "r2SCAN": {"vacuum_step_hafnia_less_silica_eV": 0.298, "slab_gap_eV": 3.999, "highest_filled_state_shares": {"Si": 0.0, "O": 0.95, "Hf": 0.03, "Ba": 0.01}, "lowest_empty_state_shares": {"Si": 0.25, "O": 0.68, "Hf": 0.01, "Ba": 0.06}, "threshold_shift_V": -1.561, "largest_force_left_eV_per_angstrom": 0.158, "dopants": {"Ba": {"effective_coordination_number": 6.03, "oxygen_bond_angstrom": 2.736, "share_of_its_oxygens_on_Si": 0.55, "share_of_its_oxygens_on_Hf": 0.51}}, "Si_O_Si_bridges": 40, "oxygens_on_one_Si": 16, "O_O_bonds": 0}, "structure_from_the_learned_potentials": {"cell_angstrom": [10.5, 10.5, 31.0], "elements": "Si Si O O Si O Si O Si Si O O O O O O Si O O Si O O Si O O O O O Si O O O O Si O O Si Si O O Si O Si Si O O Si Si O O O O O O Si O O O O O O O Si O O Si O Si Si O O Si O O O Hf Hf O Hf Hf O Hf Hf O O O O O O Hf O O O O O O O O O Hf Hf O O O Hf Hf O O O Hf O O O O Hf O Hf O O Hf Hf O Hf Hf Hf Hf O O O O O Hf O Hf O O O O O Hf O O O Hf O O Ba Ba O O Ba Ba O Ba O O O O Ba Ba Ba Ba O Ba Ba O Ba O", "tags": "101011110001111000100001101100000001100111100011101010011100011000010001112212221112122122111221222121121112122221211122121121211122221121211122111111111111111111111111", "positions_angstrom": [[7.919, 0.917, 13.444], [3.743, 7.962, 6.108], [7.008, 4.969, 12.287], [6.683, 7.696, 8.003], [9.366, 2.242, 15.755], [1.298, 7.871, 9.45], [1.281, 8.688, 13.74], [2.747, 5.676, 9.237], [7.82, 4.75, 7.161], [2.595, 2.684, 7.437], [5.491, 1.182, 6.274], [8.704, 6.411, 14.245], [6.784, 1.391, 12.334], [10.379, 3.595, 10.131], [6.157, 9.56, 10.16], [7.615, 5.301, 8.679], [2.109, 6.927, 8.417], [10.08, 1.79, 8.273], [6.046, 6.577, 10.446], [6.416, 6.373, 8.887], [4.412, 10.348, 8.236], [3.906, 3.559, 7.756], [4.159, 0.345, 6.7], [10.254, 8.426, 14.267], [10.293, 6.75, 16.455], [9.396, 4.462, 6.997], [2.29, 3.683, 12.069], [4.633, 1.048, 10.655], [6.806, 7.455, 6.391], [1.114, 6.364, 7.285], [6.284, 1.548, 8.77], [2.072, 2.208, 8.873], [2.573, 7.153, 5.256], [4.028, 4.717, 8.877], [5.128, 5.672, 8.224], [1.072, 9.941, 12.583], [10.122, 8.055, 9.553], [6.64, 1.864, 7.205], [7.368, 5.939, 6.135], [4.352, 5.347, 12.311], [10.458, 0.008, 11.547], [0.378, 2.447, 15.288], [9.384, 7.42, 15.308], [9.496, 8.738, 6.463], [3.752, 9.564, 5.808], [1.523, 3.654, 6.764], [5.134, 1.198, 12.216], [0.558, 2.297, 9.518], [4.432, 3.95, 10.245], [0.493, 5.216, 5.068], [5.728, 7.374, 12.85], [6.892, 3.44, 6.928], [4.497, 0.024, 13.065], [9.544, 8.254, 8.024], [1.056, 6.641, 5.693], [9.488, 6.906, 10.43], [1.919, 7.493, 12.877], [9.927, 9.428, 10.455], [3.296, 7.754, 7.672], [2.926, 1.389, 6.546], [8.011, 1.134, 6.808], [2.237, 9.232, 14.9], [3.819, 3.882, 11.797], [10.473, 7.84, 5.511], [5.292, 7.533, 5.775], [9.605, 1.288, 6.779], [10.063, 10.273, 6.398], [5.458, 0.272, 9.454], [0.107, 3.94, 6.06], [7.954, 8.522, 5.921], [10.096, 2.412, 5.671], [5.827, 5.998, 12.023], [2.979, 5.639, 17.224], [8.876, 1.979, 21.421], [2.015, 4.161, 24.115], [8.734, 0.66, 25.497], [4.68, 5.836, 18.089], [4.733, 7.665, 23.922], [3.488, 0.662, 25.507], [6.148, 2.411, 24.396], [9.143, 0.461, 12.408], [4.571, 1.264, 17.492], [2.437, 0.496, 19.934], [9.985, 4.164, 23.911], [0.738, 2.492, 22.314], [9.984, 0.663, 23.915], [4.784, 2.415, 25.873], [6.096, 9.496, 22.299], [4.733, 0.666, 23.919], [0.901, 5.912, 24.397], [7.741, 4.183, 20.845], [5.352, 0.896, 19.581], [8.754, 6.521, 21.445], [9.982, 7.663, 23.912], [2.014, 7.664, 24.117], [9.089, 0.843, 16.55], [10.032, 2.414, 25.871], [7.592, 9.413, 25.921], [7.591, 5.908, 25.926], [7.414, 10.209, 16.554], [6.148, 9.412, 24.399], [2.461, 2.433, 19.293], [3.168, 1.563, 21.569], [2.341, 2.412, 25.932], [10.436, 7.598, 21.602], [9.961, 0.36, 21.76], [6.057, 6.074, 22.254], [2.342, 9.412, 25.931], [0.898, 9.35, 22.307], [3.486, 7.662, 25.509], [7.263, 0.662, 24.105], [4.734, 4.169, 23.921], [2.013, 0.662, 24.119], [0.401, 7.618, 19.724], [0.901, 2.412, 24.4], [5.892, 2.431, 22.148], [5.342, 9.263, 19.038], [3.646, 4.62, 21.197], [10.033, 9.408, 25.871], [8.737, 7.658, 25.498], [9.519, 3.881, 21.715], [7.59, 2.409, 25.92], [4.967, 0.669, 21.732], [7.243, 7.795, 21.781], [0.9, 9.411, 24.4], [2.131, 3.37, 21.049], [7.264, 4.162, 24.106], [4.146, 7.642, 18.738], [6.424, 1.59, 16.838], [3.886, 9.642, 20.709], [7.26, 7.66, 24.113], [3.486, 4.162, 25.508], [10.032, 5.909, 25.868], [8.736, 4.159, 25.496], [0.95, 5.996, 22.298], [5.547, 4.426, 19.275], [4.783, 5.913, 25.883], [5.284, 9.797, 16.932], [2.34, 5.912, 25.928], [5.755, 4.299, 21.279], [0.495, 0.369, 20.07], [8.824, 9.184, 21.586], [4.785, 9.414, 25.877], [6.146, 5.91, 24.404], [5.899, 6.227, 16.652], [8.859, 3.479, 16.662], [3.77, 8.664, 11.299], [7.067, 4.566, 15.067], [3.145, 10.381, 18.193], [3.496, 2.316, 16.341], [7.85, 2.252, 18.956], [8.543, 7.04, 18.526], [7.338, 9.68, 18.467], [3.414, 7.219, 21.708], [8.283, 8.361, 16.102], [0.627, 1.193, 10.727], [0.335, 4.069, 20.256], [6.395, 7.806, 20.036], [8.035, 8.267, 12.289], [4.644, 8.11, 15.082], [1.269, 3.848, 17.366], [7.862, 3.285, 10.58], [7.368, 10.224, 14.332], [1.738, 8.073, 17.581], [2.417, 1.507, 14.209], [8.414, 2.199, 14.311], [0.47, 5.42, 12.113], [4.634, 2.712, 12.627]]}, "structure_after_r2SCAN": {"cell_angstrom": [10.5, 10.5, 31.0], "elements": "Si Si O O Si O Si O Si Si O O O O O O Si O O Si O O Si O O O O O Si O O O O Si O O Si Si O O Si O Si Si O O Si Si O O O O O O Si O O O O O O O Si O O Si O Si Si O O Si O O O Hf Hf O Hf Hf O Hf Hf O O O O O O Hf O O O O O O O O O Hf Hf O O O Hf Hf O O O Hf O O O O Hf O Hf O O Hf Hf O Hf Hf Hf Hf O O O O O Hf O Hf O O O O O Hf O O O Hf O O Ba Ba O O Ba Ba O Ba O O O O Ba Ba Ba Ba O Ba Ba O Ba O", "tags": "101011110001111000100001101100000001100111100011101010011100011000010001112212221112122122111221222121121112122221211122121121211122221121211122111111111111111111111111", "positions_angstrom": [[7.966, 1.09, 13.243], [3.743, 7.962, 6.108], [7.042, 5.086, 12.287], [6.683, 7.696, 8.003], [9.513, 2.721, 15.228], [1.308, 7.892, 9.425], [1.292, 8.741, 13.585], [2.745, 5.668, 9.219], [7.82, 4.75, 7.161], [2.595, 2.684, 7.437], [5.491, 1.182, 6.274], [8.567, 6.741, 14.28], [6.808, 1.424, 12.108], [10.389, 3.665, 10.077], [6.149, 9.587, 10.169], [7.615, 5.301, 8.679], [2.109, 6.927, 8.417], [10.08, 1.79, 8.273], [6.039, 6.611, 10.425], [6.416, 6.373, 8.887], [4.412, 10.348, 8.236], [3.906, 3.559, 7.756], [4.159, 0.345, 6.7], [10.25, 8.664, 14.111], [10.476, 7.004, 16.233], [9.396, 4.462, 6.997], [2.328, 3.715, 12.0], [4.572, 1.069, 10.602], [6.806, 7.455, 6.391], [1.114, 6.364, 7.285], [6.284, 1.548, 8.77], [2.072, 2.208, 8.873], [2.573, 7.153, 5.256], [4.028, 4.717, 8.877], [5.128, 5.672, 8.224], [1.161, 9.962, 12.396], [10.139, 8.057, 9.548], [6.64, 1.864, 7.205], [7.368, 5.939, 6.135], [4.377, 5.396, 12.291], [10.494, 0.045, 11.442], [0.425, 3.096, 14.567], [9.425, 7.714, 15.234], [9.496, 8.738, 6.463], [3.752, 9.564, 5.808], [1.523, 3.654, 6.764], [5.16, 1.252, 12.126], [0.559, 2.354, 9.496], [4.484, 3.973, 10.23], [0.493, 5.216, 5.068], [5.708, 7.476, 12.783], [6.892, 3.44, 6.928], [4.562, 0.092, 13.016], [9.544, 8.254, 8.024], [1.056, 6.641, 5.693], [9.496, 6.934, 10.444], [1.797, 7.46, 12.768], [9.946, 9.483, 10.351], [3.296, 7.754, 7.672], [2.926, 1.389, 6.546], [8.011, 1.134, 6.808], [2.329, 9.317, 14.659], [3.859, 3.935, 11.772], [10.473, 7.84, 5.511], [5.292, 7.533, 5.775], [9.605, 1.288, 6.779], [10.063, 10.273, 6.398], [5.444, 0.287, 9.45], [0.107, 3.94, 6.06], [7.954, 8.522, 5.921], [10.096, 2.412, 5.671], [5.835, 6.079, 12.011], [3.081, 6.072, 17.319], [9.375, 2.854, 21.066], [2.537, 5.022, 23.624], [9.256, 1.52, 25.006], [4.851, 6.34, 18.003], [5.255, 8.526, 23.43], [4.01, 1.523, 25.015], [6.671, 3.272, 23.905], [9.189, 0.514, 12.294], [4.83, 1.852, 17.105], [2.783, 1.17, 19.549], [10.507, 5.025, 23.419], [1.295, 3.441, 21.797], [10.506, 1.523, 23.423], [5.306, 3.276, 25.382], [6.571, 10.335, 21.775], [5.256, 1.526, 23.427], [1.423, 6.773, 23.905], [8.306, 5.041, 20.361], [5.622, 1.635, 19.157], [9.215, 7.323, 21.109], [10.504, 8.524, 23.42], [2.536, 8.524, 23.625], [9.434, 1.287, 16.001], [10.554, 3.275, 25.38], [8.114, 10.274, 25.429], [8.113, 6.768, 25.434], [7.757, 10.689, 16.37], [6.67, 10.273, 23.907], [2.937, 3.064, 18.731], [3.587, 2.385, 21.07], [2.863, 3.273, 25.441], [10.872, 8.441, 21.164], [10.373, 1.174, 21.308], [6.537, 6.877, 21.777], [2.864, 10.273, 25.44], [1.404, 10.232, 21.77], [4.008, 8.523, 25.017], [7.785, 1.522, 23.614], [5.256, 5.03, 23.43], [2.536, 1.523, 23.627], [0.623, 8.354, 19.271], [1.423, 3.272, 23.909], [6.397, 3.222, 21.631], [5.685, 9.912, 18.756], [4.19, 5.452, 20.389], [10.555, 10.269, 25.38], [9.259, 8.519, 25.006], [10.104, 4.727, 21.26], [8.112, 3.27, 25.428], [5.369, 1.49, 21.27], [7.698, 8.623, 21.318], [1.422, 10.272, 23.908], [2.642, 4.162, 20.391], [7.786, 5.023, 23.615], [4.489, 8.249, 18.492], [6.679, 2.16, 16.422], [4.269, 10.374, 20.368], [7.782, 8.52, 23.622], [4.008, 5.022, 25.016], [10.554, 6.77, 25.377], [9.259, 5.02, 25.004], [1.437, 6.829, 21.796], [6.222, 5.008, 18.812], [5.305, 6.773, 25.391], [5.65, 10.338, 16.714], [2.862, 6.773, 25.436], [6.337, 5.077, 20.816], [0.827, 1.249, 19.575], [9.277, 10.003, 21.188], [5.307, 10.275, 25.386], [6.668, 6.77, 23.913], [5.827, 6.614, 16.368], [9.048, 3.895, 16.228], [3.738, 8.665, 11.311], [6.872, 4.733, 15.033], [3.436, 10.944, 17.834], [3.717, 2.75, 15.837], [8.121, 2.83, 18.628], [8.899, 7.027, 18.391], [7.669, 10.597, 18.304], [3.891, 7.945, 21.296], [8.494, 8.75, 16.128], [0.65, 1.272, 10.698], [0.815, 4.862, 19.677], [6.876, 8.461, 19.568], [8.036, 8.349, 12.194], [4.969, 8.605, 14.977], [1.436, 4.331, 16.859], [7.901, 3.402, 10.606], [7.418, 10.468, 14.213], [1.996, 8.525, 17.266], [2.403, 1.614, 14.006], [8.446, 2.513, 13.879], [0.389, 5.292, 12.367], [4.683, 2.757, 12.572]]}, "run_times": ["melt and quench of 2 cells with the learned potential PET-MAD, 64 runs (168 atoms): 2,013 to 5,289 s each on 4 vCPUs (AMD EPYC, Intel Xeon).", "r²SCAN relaxation, 127 runs (168 atoms): 137 to 1,746 s each on 16 vCPUs (AMD EPYC, Intel Xeon).", "HSE06 single point, 4 runs (168 atoms): 495 to 1,125 s each on 16 vCPUs (AMD EPYC, Intel Xeon).", "r²SCAN relaxation (168 atoms): 643 s on 16 vCPUs (AMD EPYC)."]}